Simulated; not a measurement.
{"formula": "FeCo6Ga", "space_group": "P-6m2", "property": "optical response and colour of a metal", "method": {"name": "r²SCAN", "program": "dft", "known_error": "In our tests on 21 metals, its reflectance near 633 nm missed the measured one by 4 percentage points in the median, but by 19 to 28 in copper, TiN and AuAl₂, and in an earlier test by 38 in VN."}, "notes": ["The spectrum is that of independent particles, without local fields or spin–orbit coupling. The free electrons' damping isn't calculated, but taken as 0.1 eV. The transitions between bands are smeared by 0.1 eV, and their lifetimes, which would smooth peaks and dips, are left out.", "A reflectance is a flat surface's at normal incidence, and the colour is that of its mirror reflection in daylight. They and ε are means over polarisations. The film is free-standing and has that mean ε, and the sunlight is AM1.5G. The sphere is far smaller than the wavelength, and a value for a range is a mean over photon energy. The dip is the lowest clear local minimum from 390 to 750 nm, and its place is only rough.", "These are the figures of the magnetic order that is given, and can change much with that order. The plasma energy and colour can be far off if the moments are false.", "The lowest plasmon is taken as the first energy at which ε₁ rises through zero with an ε₂ under 2, or under 5 if that zero is sharp. The strongest peak of energy loss can lie far higher. Over 8 eV ε₁ often grazes zero, so the plasmon can be many eV wide, and another zero could have counted. Its energy hasn't been tested against measurement.", "The remaining notes are on the crystal's structure and ground state.", "r²SCAN puts the magnetic metals Cr, Fe and Co too low in energy beside many of their compounds, so one that has been made can seem unstable, most of all where that element is among its competing phases.", "r²SCAN can give a metal moments that are too large, or that the real one lacks, and can choose the wrong order."], "values": {"unscreened_plasma_energy_of_free_electrons_eV": 5.05, "least_unscreened_plasma_energy_over_polarisations_eV": 4.77, "polarisation_of_plasmon_and_onset": "along c", "lowest_plasmon_eV": 14.31, "interband_onset_eV": null, "reflectance_percent": {"450 nm": 65, "550 nm": 63, "633 nm": 63, "650 nm": 64}, "permittivity_at_633_nm": {"ε1": -6.5, "ε2": 26}, "dip_in_reflectance": {"wavelength_nm": 610, "reflectance_percent": 62}, "interband_ε2": {"0.5 eV": 132, "0.75 eV": 68, "1 eV": 42, "1.25 eV": 29, "1.5 eV": 27, "2 eV": 25, "3 eV": 14, "5 eV": 5.5}, "plasmonic_quality_−ε1/ε2_at_633_nm": 0.26, "colour_CIELAB": {"L*": 84, "a*": -1, "b*": -1, "C*": 2}, "sunlight_absorbed_by_an_opaque_piece_percent": 32, "daylight_through_a_10_nm_film_percent": 16, "width_of_hyperbolic_range_eV": 0.0, "absorption_of_a_small_sphere_in_water_um2_per_um3": {"400 to 700 nm": 12, "700 to 1350 nm": 4.2}, "mean_interband_ε2_from_800_to_2500_nm": 52}, "structure": {"cell": {"a": 5.024, "c": 4.1}, "sites": [["Fe", "1a", 0, 0, 0], ["Co", "3j", 0.5023, 0.4977, 0], ["Co", "3k", 0.8322, 0.1678, 0.5], ["Ga", "1d", "1/3", "2/3", 0.5]], "relaxed_in": "r²SCAN", "starting_structure": "a calculated one from the Alexandria database"}, "ground_state": {"method": "r²SCAN", "program": "dft", "energy_above_hull_meV_per_atom": 152, "magnetic_order": "ferromagnetic"}, "notes_on_the_results": {"notes": ["The free electrons' plasma energy is 5.05 eV (4.8 across c and 5.6 along c). The plasmon is given for light polarised along c, where the crystal conducts best. That polarisation's ε₁ first rises through zero at 6.48 eV, but with an ε₂ of 5.0 that is too damped to count as a plasmon. With such a loss a zero counts only if its width is under a fifth of its energy, and this one's width is 4.94 eV. The lowest zero that is sharp, or has little loss, is the plasmon at 14.31 eV.", "Up to 8 eV, the mean ε₂ of the transitions between bands has a local peak of 5.9 at 6.7 eV. For light polarised along c, the ε₂ of the transitions between bands is already over 1 at 0.3 eV, the lowest energy that is looked at, so no onset is given. A clear window, in which it stays under 1 just above the plasmon, is looked for only where the plasmon lies under 5 eV.", "At 633 nm, depending on the polarisation, it reflects 62% across c and 65% along c, a contrast of 3 points.", "The absorption of a small sphere of it in water has no strong, clear peak between 0.5 and 5 eV, but rises to 94 μm² per μm³ by 5 eV. The sphere's plasmon needs ε₁ near −3.5 and a small ε₂.", "From 6.48 eV to 6.60 eV, ε₁ is negative for one polarisation and positive for another. But to count as hyperbolic it has to be larger in size than ε₂ in both, and no such range is 0.05 eV wide. Within that stretch it comes nearest at 6.52 eV, where ε is −0.22 + 5.7i across c and 0.07 + 5.2i along c."]}, "run_times": {"this_property": ["r²SCAN single point with independent-particle optics (8 atoms, 1,200 k-points, 139 bands, k·p interpolation between the k-points, spin-polarised): 5.2 min on 4 vCPUs (AMD EPYC)."]}}